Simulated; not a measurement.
{"formula": "UB12H12", "space_group": "P31c", "property": "electric field gradients and quadrupole couplings", "method": {"name": "r²SCAN", "program": "dft", "known_error": "In our tests on 74 crystals, none a known magnet or with a U, 83 quadrupole couplings lay typically 10% from the measured ones, but small ones can be far off, and in four salts with nearly degenerate d orbitals Fe's Mössbauer splittings were mostly 1.6 to 3 times too large."}, "notes": ["The gradients are for atoms at rest. Vzz is the tensor's principal value of largest size. A coupling is the size of eQVzz/h, for the isotope's tabulated quadrupole moment Q (Stone, IAEA, INDC(NDS)-0833, 2021). A site's number counts its element's sites in the structure's order.", "Spin–orbit coupling is left out, which can move the gradients at and beside U. In our tests it moved some heavy elements' by next to nothing, and Bi's in Bi₂Se₃ by over half.", "The gradients are those of the magnetic state, whose order, uneven filling of the orbitals or slight distortion can give a site a gradient or an asymmetry that the structure's symmetry forbids. Where it makes a site's atoms differ, the largest is given. An NQR line leaves out the hyperfine field of that order, which would split it.", "Our tests had no ²H.", "The remaining notes are on the crystal's structure and ground state.", "A partly filled 5f shell has several states in r²SCAN, and a calculation can end in one that is up to 0.1 eV per atom above the lowest, with another gap and another ranking of the magnetic orders.", "The ground state's moments on uranium are the spins alone, without the orbital moments that spin–orbit coupling brings. The real moments on uranium, and their order, may be quite different, or they may vanish.", "r²SCAN puts the filled 5f levels of uranium too high and the empty ones too low, so the real gap may be much wider than r²SCAN's.", "With spin–orbit coupling a gap in r²SCAN is usually too narrow, so it needn't be nearer the real one than the gap without.", "r²SCAN can choose the wrong magnetic order, or give one to a crystal that really has none."], "values": {"sites": {"U": {"Vzz_1e21_V_per_m2": null}, "B1": {"Vzz_1e21_V_per_m2": -0.61, "asymmetry": 0.3, "Vzz_axis": "towards a neighbouring H", "isotope": "11B", "quadrupole_coupling_size_MHz": 0.603, "highest_NQR_line_MHz": 0.306}, "B2": {"Vzz_1e21_V_per_m2": -0.9, "asymmetry": 0.22, "Vzz_axis": "towards a neighbouring H", "isotope": "11B", "quadrupole_coupling_size_MHz": 0.883, "highest_NQR_line_MHz": 0.445}, "B3": {"Vzz_1e21_V_per_m2": -0.67, "asymmetry": 0.21, "Vzz_axis": "towards a neighbouring H", "isotope": "11B", "quadrupole_coupling_size_MHz": 0.653, "highest_NQR_line_MHz": 0.329}, "B4": {"Vzz_1e21_V_per_m2": -0.65, "asymmetry": 0.08, "Vzz_axis": "towards a neighbouring H", "isotope": "11B", "quadrupole_coupling_size_MHz": 0.641, "highest_NQR_line_MHz": 0.321}, "H1": {"Vzz_1e21_V_per_m2": 1.92, "asymmetry": 0.06, "isotope": "2H", "quadrupole_coupling_size_MHz": 0.133, "highest_NQR_line_MHz": 0.102}, "H2": {"Vzz_1e21_V_per_m2": 1.88, "asymmetry": 0.13, "isotope": "2H", "quadrupole_coupling_size_MHz": 0.13, "highest_NQR_line_MHz": 0.102}, "H3": {"Vzz_1e21_V_per_m2": 1.84, "asymmetry": 0.12, "isotope": "2H", "quadrupole_coupling_size_MHz": 0.127, "highest_NQR_line_MHz": 0.099}, "H4": {"Vzz_1e21_V_per_m2": 1.84, "asymmetry": 0.14, "isotope": "2H", "quadrupole_coupling_size_MHz": 0.127, "highest_NQR_line_MHz": 0.1}}}, "structure": {"cell": {"a": 6.894, "c": 11.209}, "sites": [["U", "2b", "1/3", "2/3", -0.0037], ["B", "6c", 0.0668, 0.468, 0.3406], ["B", "6c", 0.1322, 0.7329, 0.3976], ["B", "6c", 0.1686, 0.5421, 0.4874], ["B", "6c", 0.211, 0.7096, 0.2495], ["H", "6c", 0.0097, 0.7881, 0.9217], ["H", "6c", 0.0538, 0.4517, 0.5732], ["H", "6c", 0.1238, 0.7415, 0.1642], ["H", "6c", 0.1229, 0.4518, 0.8155]], "relaxed_in": "r²SCAN", "starting_structure": "a guess, made by putting other elements into another crystal's structure, and relaxing or resizing it with learned potentials"}, "ground_state": {"method": "r²SCAN", "program": "dft", "energy_above_hull_meV_per_atom": 0, "magnetic_order": "antiferromagnetic"}, "notes_on_the_results": {"notes": ["In 10²¹ V/m², Vzz comes out as −11.3 (asymmetry 0.00) at U. That isn't given as a value, since the f shell may be partly filled, and this calculation can't be relied on for which of its orbitals are filled.", "By Löwdin's projections, B2's p orbital along the axis of Vzz holds 0.95 electrons, and the two across it 0.74 each on average; B3's p orbital along the axis of Vzz holds 0.92 electrons, and the two across it 0.75 each on average; B4's p orbital along the axis of Vzz holds 0.93 electrons, and the two across it 0.75 each on average. These counts move charge from anions to cations, so they compare only between sites with like neighbours, and to about 0.03 electron. In our tests such counts followed large changes of a gradient, but not always those of about 10%."]}, "run_times": {"this_property": ["r²SCAN single point with electric field gradients (50 atoms, 144 k-points, spin-polarised): 88 s on 16 vCPUs (Intel Xeon).", "r²SCAN single point (50 atoms, 144 k-points, spin-polarised): 1.8 min on 16 vCPUs (Intel Xeon).", "Together these used 53 vCPU-minutes."]}}